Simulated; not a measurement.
{"formula": "Ru2PtGa3", "space_group": "Cmmm", "property": "relaxed structure and formation energy", "method": {"name": "r²SCAN", "program": "our DFT code", "known_error": "On alloys and other crystals with few anions or none in our tests, it missed measured formation enthalpies by 0.05 eV per atom and volumes by 1.5% on average. Its competing phases and elements may have used any of our builds. Put on one zero, their energies agreed within 0.13 meV per atom in nine of ten, but about one magnetic run in fifty ended in another state."}, "notes": ["A learned potential took the relaxation's first steps, and DFT finished it. No distortion of lower symmetry was looked for, except any that an order of spins or orbitals brings, so the crystal may be unstable against one.", "The values with spin–orbit coupling rest on a further run, with no atom moved. All the others leave it out. In our tests on six compounds, our DFT code and VASP differed by 0.01 eV per atom on average in the coupling's effect on the formation energy.", "The hull is built from a list of measured and predicted phases of these elements, in the same method. Most of those were relaxed by a learned potential and then loosely by DFT, which in a few left the potential's cell as it was.", "In our tests the cohesive energies of 22 transition metals missed by 0.4 eV per atom on average, and a compound carries its elements' errors in proportion.", "The states at the Fermi level are averaged over about 0.1 eV.", "A label such as Ga1 counts that element's sites, in the structure's order.", "The formation energy is relative to hcp Ru, fcc Pt and α-Ga.", "Our list of phases has no other structure of this formula, so none was compared."], "values": {"formation_energy_eV_per_atom": -0.498, "energy_above_hull_meV_per_atom": 0, "cohesive_energy_eV_per_atom": 4.96, "band_gap_eV": 0.0, "states_at_fermi_level_per_eV_per_atom": 0.21, "unenhanced_sommerfeld_coefficient_mJ_per_K2_per_mol_of_atoms": 0.49, "density_g_per_cm3": 12.17, "volume_Å3_per_atom": 13.79, "magnetic_order": "none", "formation_energy_with_spin_orbit_eV_per_atom": -0.485, "band_gap_with_spin_orbit_eV": 0.0, "states_at_fermi_level_with_spin_orbit_per_eV_per_atom": 0.21, "dimensions_of_bonding": 3, "is_polar": false, "nearest_neighbours_Å": {"Ru–Ga": 2.57, "Pt–Ga": 2.61}, "neighbours": {"Ru": "8 Ga (2 at 2.57 and 6 at 2.61 Å), 2 Pt at 2.93 Å and 4 Ru (2 at 3.09 and 2 at 3.10 Å)", "Pt": "8 Ga (4 at 2.61 and 4 at 2.70 Å), 4 Ru at 2.93 Å and 2 Pt at 3.10 Å", "Ga1": "4 Ru at 2.57 Å, 4 Pt at 2.61 Å and 6 Ga (4 at 3.05 and 2 at 3.10 Å)", "Ga2": "6 Ru at 2.61 Å, 2 Pt at 2.70 Å and 6 Ga (2 at 2.86, 2 at 3.05 and 2 at 3.10 Å)"}, "lowest_mixture_of_other_formulas": [{"formula": "Ru3PtGa4", "space_group": "R-3m", "share_of_atoms": 0.889, "formation_energy_eV_per_atom": -0.463, "structure_is_by_analogy": true}, {"formula": "PtGa", "space_group": "P6_3/mmc", "share_of_atoms": 0.111, "formation_energy_eV_per_atom": -0.708, "structure_is_from": "Alexandria"}], "energy_above_that_mixture_meV_per_atom": -7}, "structure": {"cell": {"a": 4.196, "b": 12.725, "c": 3.1}, "sites": [["Ru", "4i", 0, 0.3389, 0], ["Pt", "2a", 0, 0, 0], ["Ga", "2c", 0.5, 0, 0.5], ["Ga", "4j", 0, 0.1739, 0.5]], "relaxed_in": "r²SCAN", "before_relaxation": {"source": "a guess, made by putting other elements into another crystal's structure, and relaxing or resizing it with learned potentials", "space_group": "Cmmm", "cell": {"a": 4.198, "b": 12.72, "c": 3.099}, "sites": [["Ru", "4i", 0, 0.3389, 0], ["Pt", "2a", 0, 0, 0], ["Ga", "2c", 0.5, 0, 0.5], ["Ga", "4j", 0, 0.1735, 0.5]]}}, "notes_on_the_results": {"notes": ["The relaxed crystal is itself among the listed phases, one built by analogy with a form of LiRu₂Ga₃.", "No lower state came from starting with parallel spins."]}, "run_times": {"relaxation_and_ground_state": ["The learned potential PET-MAD, first guess at the structure, which DFT may not use (6 atoms): 10 s on 4 vCPUs (AMD EPYC).", "Our DFT code, r²SCAN single point, 5 runs (6 atoms): from 9 s (384 k-points, light settings) to 15 s (1,080 k-points) on 4 vCPUs (AMD EPYC), summing to 61 s.", "Our DFT code, r²SCAN relaxation (6 atoms, 432 k-points, 5 steps): 17 s on 4 vCPUs (AMD EPYC).", "Our DFT code, r²SCAN single point with band energies (6 atoms, 560 k-points, bands at 415 k-points): 10 s on 16 vCPUs (AMD EPYC).", "Our DFT code, r²SCAN single point with density of states (6 atoms, 256 k-points, 2,048-point k-mesh for the density of states): 17 s on 4 vCPUs (AMD EPYC).", "Our DFT code, r²SCAN+SOC single point with density of states (6 atoms, 256 k-points, 2,048-point k-mesh for the density of states): 20 s on 16 vCPUs (AMD EPYC).", "Together these used 15 vCPU-minutes."]}}